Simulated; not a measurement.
{"material": "amorphous Si₆₀Al₄₀ oxynitride with 22% N", "family": "silicate glasses and oxynitrides", "design": {"base": "Si", "second": "Al", "second_percent": 40, "third": null, "third_percent": 0, "fourth": null, "fourth_percent": 0, "nitrogen": 22}, "nominal_atomic_percent": {"Al": 15.26, "N": 13.61, "O": 48.25, "Si": 22.89}, "method": "One cell of this glass, which learned potentials quenched from the melt and DFT then relaxed. One cell's values scatter about the glass's. Springs kept the hot anions from pairing. So fast a quench leaves more disorder than a real glass has, and the composition may really crystallise or unmix. VASP then calculated the cells in r²SCAN+rVV10 at one k-point, without spin. A cell counts as relaxed if no force is over 0.15 eV/Å. A learned potential proposes how the ions follow a strain or a field, and directions in which it slides are pinned. That can leave one cell's modulus a fifth too high. The moduli are Voigt's averages, an upper bound. Neighbours are counted within 1.32 times the cation's usual distance to its three nearest anions, and their means are over the cations. The mean bond length averages each kind of bond's median. The formation energy is from the elements' crystals and molecules, whose runs had their own cutoff and k-meshes, with no correction. The electrons' responses are plain r²SCAN's. The spectrum is of independent electrons on a finer mesh, with the empty bands raised by HSE06's shift. Tauc's line is fitted where α is 30,000 to 200,000 per cm, and no gap is given where it ends well below the cells' lowest transitions. The index is at 633 nm, from ε∞ in a finite field, with that spectrum's dispersion.", "check_against_measurements": {"summary": "Against measurements on dense films and bulk glasses of oxides and oxynitrides, this method's mean error, and its root-mean-square error in a change, were: density 1% low and 5% (45 cases); Young's modulus 18% low and 21% (29 cases); index 1% high and 3% (34 cases); dielectric constant κ 3% low and 37% (76 cases); Tauc gap 13% low and 23% (31 cases, and 1 with no value). Over amorphous materials of all sorts, they were 1% high and 2% for 50 bond lengths, and 1% high and 13% for 53 coordination numbers. No formation energy or thermal conductivity was compared.", "properties": {"density": {"bar": "met", "least_change_taken_as_resolved": "12%"}, "Young's modulus": {"bar": "missed, with an error in a change of 21% (23% among films), against a bar of 11% and 64% for predicting no change", "least_change_taken_as_resolved": "26%"}, "refractive index": {"bar": "missed, with an error in a change of 4.1% among films, against a bar of 3.5% and 19% for predicting no change", "least_change_taken_as_resolved": "7%"}, "dielectric constant κ": {"bar": "missed, with an error in a change of 37% (45% among films), against a bar of 15% and 90% for predicting no change", "least_change_taken_as_resolved": "45%"}, "Tauc gap": {"bar": "missed, with an error in a change of 23%, against a bar of 9% and 39% for predicting no change", "least_change_taken_as_resolved": "26%"}, "mean bond length": {"bar": "missed, with an error in a change of 2.7% among films, against a bar of 2% and 22% for predicting no change", "least_change_taken_as_resolved": "4%"}, "mean coordination number": {"bar": "missed, with an error in a change of 13% (15% among films), against a bar of 10% and 69% for predicting no change", "least_change_taken_as_resolved": "17%"}}}, "atoms_in_the_cell": {"Al": 14, "N": 14, "O": 46, "Si": 23}, "density_g_per_cm3": 2.841, "youngs_modulus_gpa": 132.701, "mean_coordination": 4.081, "mean_bond_length_angstrom": 1.722, "formation_energy_ev_per_atom": -2.53, "static_dielectric_constant": 8.135, "refractive_index": 1.694, "tauc_gap_ev": 5.801, "bulk_modulus_gpa": 91.215, "shear_modulus_gpa": 52.762, "electronic_dielectric_constant": 2.821, "hse06_gap_between_levels_at_gamma_ev": 5.148, "failures": [], "structure_from_the_learned_potential": {"cubic_cell_side_angstrom": 10.472, "positions_angstrom": {"Al": [[6.152, 7.291, 7.025], [7.825, 8.027, 4.85], [7.745, 2.907, 8.795], [5.258, 1.335, 8.273], [3.189, 5.255, 7.734], [6.192, 0.948, 0.646], [8.613, 5.084, 3.007], [0.76, 6.87, 8.922], [3.6, 7.934, 9.122], [6.443, 9.02, 9.458], [0.004, 6.326, 4.846], [0.895, 0.345, 2.315], [2.322, 7.523, 6.103], [3.195, 0.192, 10.233]], "N": [[9.282, 4.394, 7.213], [8.027, 4.563, 9.596], [8.246, 3.751, 1.824], [9.541, 7.038, 8.185], [5.611, 4.705, 1.043], [6.83, 8.451, 3.349], [4.032, 8.844, 3.269], [1.44, 3.005, 9.995], [9.311, 8.878, 4.181], [2.412, 6.873, 7.86], [0.729, 8.998, 2.18], [3.687, 1.658, 9.148], [0.255, 2.187, 6.305], [9.775, 9.844, 6.864]], "O": [[4.059, 6.583, 10.148], [7.594, 8.387, 6.607], [7.309, 0.13, 1.659], [6.921, 5.515, 3.29], [4.528, 0.545, 1.251], [9.221, 4.235, 4.426], [2.486, 2.459, 4.598], [4.7, 2.8, 5.852], [0.898, 5.094, 5.745], [4.629, 6.488, 3.047], [5.974, 0.262, 9.499], [0.349, 3.955, 1.733], [4.733, 1.141, 3.8], [8.497, 1.641, 7.913], [0.621, 7.872, 5.677], [1.448, 0.568, 0.486], [8.091, 9.173, 9.001], [8.651, 6.393, 5.342], [9.582, 2.033, 0.196], [6.123, 2.924, 7.897], [3.194, 9.629, 8.593], [6.805, 2.501, 10.411], [0.889, 0.096, 4.766], [2.881, 4.593, 1.101], [3.318, 8.898, 6.067], [0.422, 0.889, 8.647], [2.5, 0.583, 2.809], [3.128, 8.988, 0.43], [8.7, 8.257, 1.539], [6.928, 4.165, 5.699], [4.651, 3.835, 3.488], [5.343, 8.069, 8.389], [5.66, 7.398, 5.337], [2.269, 7.024, 1.801], [2.52, 0.834, 6.64], [4.71, 5.171, 6.884], [5.048, 0.229, 6.969], [0.848, 5.519, 10.012], [10.165, 1.577, 2.619], [6.257, 8.462, 0.615], [9.93, 6.508, 3.084], [2.03, 3.809, 7.566], [7.132, 5.964, 7.585], [3.749, 4.309, 9.202], [0.948, 8.151, 10.041], [2.477, 6.797, 4.466]], "Si": [[0.544, 1.588, 10.064], [10.395, 9.372, 5.343], [8.42, 4.763, 5.73], [9.637, 2.775, 1.689], [1.341, 4.377, 0.53], [4.121, 2.546, 4.368], [5.497, 5.023, 2.756], [8.838, 8.588, 7.734], [3.556, 10.127, 7.042], [7.252, 8.98, 1.774], [1.702, 8.335, 0.948], [9.816, 8.201, 2.698], [9.876, 1.033, 7.39], [5.639, 3.865, 6.604], [7.181, 4.043, 0.529], [2.737, 2.965, 8.963], [5.373, 7.924, 3.828], [4.139, 5.107, 0.199], [3.113, 7.355, 3.111], [3.98, 0.079, 2.784], [0.434, 3.864, 6.699], [8.547, 5.617, 8.323], [1.581, 1.425, 5.486]]}}, "structure_relaxed_by_dft": {"cubic_cell_side_angstrom": 10.456, "positions_angstrom": {"Al": [[6.137, 7.256, 7.014], [7.785, 8.001, 4.847], [7.733, 2.912, 8.782], [5.258, 1.341, 8.259], [3.184, 5.258, 7.726], [6.189, 0.946, 0.637], [8.604, 5.08, 3.015], [0.759, 6.868, 8.914], [3.596, 7.926, 9.11], [6.435, 9.004, 9.436], [0.018, 6.321, 4.835], [0.892, 0.345, 2.331], [2.315, 7.515, 6.091], [3.196, 0.197, 10.214]], "N": [[9.273, 4.381, 7.21], [8.017, 4.564, 9.596], [8.23, 3.74, 1.837], [9.532, 7.025, 8.173], [5.607, 4.71, 1.047], [6.811, 8.452, 3.332], [4.017, 8.83, 3.259], [1.427, 3.005, 9.98], [9.283, 8.85, 4.17], [2.4, 6.875, 7.853], [0.732, 8.984, 2.183], [3.682, 1.657, 9.13], [0.253, 2.178, 6.292], [9.753, 9.832, 6.851]], "O": [[4.05, 6.58, 10.134], [7.582, 8.361, 6.607], [7.318, 0.124, 1.631], [6.914, 5.518, 3.289], [4.529, 0.546, 1.25], [9.214, 4.216, 4.426], [2.466, 2.466, 4.585], [4.656, 2.825, 5.863], [0.904, 5.091, 5.741], [4.613, 6.479, 3.047], [5.957, 0.257, 9.48], [0.349, 3.944, 1.743], [4.728, 1.145, 3.809], [8.481, 1.64, 7.915], [0.617, 7.868, 5.674], [1.456, 0.564, 0.493], [8.087, 9.16, 8.998], [8.645, 6.378, 5.321], [9.567, 2.017, 0.215], [6.113, 2.934, 7.89], [3.206, 9.618, 8.57], [6.788, 2.503, 10.4], [0.873, 0.092, 4.735], [2.885, 4.579, 1.108], [3.353, 8.86, 6.056], [0.424, 0.888, 8.637], [2.498, 0.591, 2.807], [3.132, 8.975, 0.42], [8.686, 8.216, 1.531], [6.911, 4.15, 5.679], [4.643, 3.836, 3.49], [5.336, 8.051, 8.371], [5.69, 7.372, 5.316], [2.257, 7.011, 1.777], [2.516, 0.808, 6.601], [4.713, 5.201, 6.883], [5.054, 0.251, 6.941], [0.856, 5.526, 10.012], [10.149, 1.572, 2.643], [6.248, 8.433, 0.603], [9.929, 6.486, 3.075], [2.027, 3.806, 7.557], [7.133, 5.938, 7.562], [3.739, 4.307, 9.189], [0.941, 8.167, 10.01], [2.449, 6.787, 4.452]], "Si": [[0.543, 1.58, 10.059], [10.362, 9.358, 5.329], [8.406, 4.752, 5.727], [9.618, 2.766, 1.705], [1.34, 4.373, 0.541], [4.104, 2.551, 4.368], [5.489, 5.023, 2.758], [8.831, 8.57, 7.728], [3.571, 10.108, 7.017], [7.244, 8.958, 1.763], [1.697, 8.335, 0.935], [9.803, 8.18, 2.692], [9.858, 1.03, 7.38], [5.628, 3.875, 6.599], [7.177, 4.043, 0.54], [2.727, 2.96, 8.951], [5.361, 7.917, 3.817], [4.138, 5.102, 0.202], [3.091, 7.347, 3.094], [3.978, 0.083, 2.785], [0.434, 3.854, 6.684], [8.541, 5.606, 8.323], [1.566, 1.416, 5.463]]}}, "run_times": ["melt and quench on the learned potential PET-MAD-S 1.6 (with VASP's single points, to correct its pressure), 6 runs (97 to 102 atoms): 5,448 to 7,301 s each on 4 vCPUs (AMD EPYC).", "r²SCAN+rVV10 relaxation in VASP, 6 runs (97 to 102 atoms): 221 to 422 s each on 16 vCPUs (AMD EPYC).", "r²SCAN response to a field in VASP, 4 runs (97 to 102 atoms): 771 to 1,265 s each on 16 vCPUs (AMD EPYC).", "r²SCAN+rVV10 force constants in VASP, 4 runs (97 to 102 atoms): 410 to 643 s each on 16 vCPUs (AMD EPYC).", "r²SCAN+rVV10 elastic constants in VASP, 6 runs (97 to 102 atoms): 535 to 1,799 s each on 16 vCPUs (AMD EPYC, Intel Xeon).", "HSE06 levels in VASP, 4 runs (97 to 102 atoms): 98 to 132 s each on 16 vCPUs (AMD EPYC, Intel Xeon).", "r²SCAN optical spectrum in VASP, 4 runs (97 to 102 atoms): 321 to 516 s each on 16 vCPUs (AMD EPYC, Intel Xeon)."]}